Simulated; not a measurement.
{"formula": "Ag6NiF8", "space_group": "R-3", "property": "refractive index and optical absorption", "method": {"name": "r²SCAN+U by independent particles, moved to HSE06's gap, without excitons, local fields, phonons or spin–orbit coupling", "program": "dft", "known_error": "We have no test on magnets, and in our tests on 54 other crystals with direct gaps over 1.2 eV, it missed the refractive index measured below the gap by 3% on average."}, "notes": ["The onsets share the error of HSE06's gap. In our tests on 44 magnetic insulators of 3d metals, HSE06 missed the measured gap, mostly an edge of absorption, by 0.7 eV on average, and was usually too wide.", "The remaining notes are on the crystal's structure and ground state.", "In our tests on five chlorides and bromides, the gap in r²SCAN with a U was up to 1.5 eV too narrow. We have tested no fluoride, whose gap may be several eV too narrow.", "r²SCAN+U can choose the wrong magnetic order, or give one to a crystal that really has none."], "caution": "Some of these results are doubtful; see the notes after them.", "structure": {"cell": {"a": 7.078, "c": 14.103}, "sites": [["Ag", "18f", 0.0057, 0.4199, 0.0926], ["Ni", "3a", 0, 0, 0], ["F", "6c", 0, 0, 0.3473], ["F", "18f", 0.0272, 0.2435, 0.918]], "relaxed_in": "r²SCAN+U (U = 2.4 eV on Ni)", "starting_structure": "a calculated one from the Alexandria database"}, "values": {"refractive_index_at_long_wavelengths": 1.86, "electronic_permittivity": 3.46, "refractive_index_at_589_nm": 1.93, "refractive_index_at_589_nm_by_polarisation": {"across c": 1.91, "along c": 1.97}, "birefringence_at_long_wavelengths": 0.049, "birefringence_at_589_nm": 0.059, "abbe_number": null, "onset_of_direct_absorption_at_1_per_μm_eV": 2.63, "onset_above_band_gap_eV": 0.49, "onset_of_direct_absorption_at_10_per_μm_eV": 4.07, "direct_absorption_at_589_nm_per_μm": 0, "efficiency_of_an_ideal_solar_cell_0.5_μm_thick_by_direct_absorption_percent": 8.6}, "ground_state": {"method": "r²SCAN+U", "program": "dft", "energy_above_hull_meV_per_atom": 16, "magnetic_order": "ferromagnetic", "kind_of_order_is_decided_in_this_method": false}, "notes_on_the_results": {"notes": ["Every transition is moved up by 1.25 eV, which makes the least direct gap 2.15 eV, as in HSE06. That is also its band gap, to within 0.02 eV.", "The transition across r²SCAN+U's least direct gap, at Γ, is forbidden or nearly so: its Kane energy 2|p|²/m is under 0.01 eV. No transition at that point up to 3.0 eV higher has a mean Kane energy of 1 eV.", "Direct absorption that is under 1 per μm, but can still matter in a thick piece, begins at the least direct gap of 2.15 eV.", "The polarisations' onsets lie close together: their spread, from where one reaches 1 per μm to where all do, is 0.01 eV.", "Up to 9 eV, the mean ε₂, smoothed by 0.1 eV, has peaks of 1.4 at 4.6 eV and 2.1 at 6.3 eV.", "The mean index rises by 0.0745 from 656 to 486 nm, for an Abbe number of 12.4, which doesn't count, since the crystal absorbs at or near those wavelengths.", "Sunlight (AM1.5G) offers 11.7 mA/cm² above the band gap of 2.14 eV, of which a film 500 nm thick on a mirror, with no reflection at its front, absorbs 5.1. With only the radiative loss of a perfect absorber with that gap, a film's efficiency would be 8.6%. That is as uncertain as the absorption near the edge.", "The shift exceeds the gap that it corrects, so the strength of the absorption near the edge is uncertain. Where that absorption is strong, the index is uncertain too, even at long wavelengths. In a magnet one shift for all transitions is crude, and those within an ion's own shell, which colour many such crystals, are missing.", "The remaining notes are on the crystal's structure and ground state.", "The magnetic order is undecided, since the lowest states are too close to rank with confidence."]}, "run_times": {"this_property": ["HSE06 single point with band energies (15 atoms, 50 k-points, bands at 3 k-points, spin-polarised): 69 s on 16 vCPUs (AMD EPYC).", "r²SCAN+U single point with independent-particle optics (15 atoms, 6×6×6 k-mesh, 145 bands, k·p interpolation between the k-points, spin-polarised): 52 s on 16 vCPUs (AMD EPYC).", "r²SCAN+U single point with independent-particle optics (15 atoms, 6×6×6 k-mesh, 1 k-point for the optics, 25 empty bands, spin-polarised): 40 s on 16 vCPUs (AMD EPYC).", "Together these used 43 vCPU-minutes."]}}